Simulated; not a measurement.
{"formula": "SrGeS3", "space_group": "C2/m", "property": "band gap", "method": {"name": "HSE06, without phonons or spin–orbit coupling, but for the values that name the coupling", "program": "dft", "known_error": "In our tests on 150 semiconductors to which it gave 1 to 4 eV, HSE06 missed the measured gap by 0.3 eV on average, and was up to about 1 eV too narrow in ionic ones."}, "notes": ["Coordinates of k are in the reciprocal axes of the conventional cell."], "structure": {"cell": {"a": 11.668, "b": 9.028, "c": 4.565, "beta": 91.8}, "sites": [["Sr", "4i", 0.2101, 0, 0.7528], ["Ge", "4g", 0, 0.3251, 0], ["S", "4i", 0.398, 0, 0.2403], ["S", "8j", 0.1315, 0.2057, 0.2456]], "relaxed_in": "r²SCAN+rVV10", "starting_structure": "a calculated one from the Alexandria database"}, "values": {"band_gap_eV": 2.98, "gap_type": "indirect", "valence_top_at": "zone-boundary point k = (1, 0, 0)", "conduction_bottom_at": "zone-boundary point k = (0.5, 0.5, 0)", "least_direct_gap_eV": 3.3, "least_direct_gap_at": "Γ", "band_gap_with_spin_orbit_eV": 2.98}, "ground_state": {"method": "r²SCAN+rVV10", "program": "dft", "energy_above_hull_meV_per_atom": 37, "band_gap_eV": 2.28, "magnetic_order": "none"}, "notes_on_the_results": {"notes": ["Spin–orbit coupling doesn't change the gap in r²SCAN on this structure, and so is taken not to change HSE06's."]}, "run_times": {"this_property": ["HSE06 single point with band energies (10 atoms, 45 k-points, bands at 8 k-points): 24 s on 16 vCPUs (AMD EPYC).", "r²SCAN single point, 2 runs (10 atoms): 8 s (40 k-points) and 15 s (160 k-points) on 4 vCPUs (AMD EPYC).", "r²SCAN single point with band energies (10 atoms, 40 k-points, bands at 100 k-points): 7 s on 16 vCPUs (AMD EPYC).", "r²SCAN single point with band energies, 3 runs (10 atoms, 40 k-points): from 8 s (bands at 10 k-points) to 11 s (bands at 27 k-points) on 4 vCPUs (AMD EPYC), summing to 29 s.", "r²SCAN+SOC single point with band energies (10 atoms, 40 k-points, with a search for the band edges over many further k-points): 13 s on 16 vCPUs (AMD EPYC).", "Together these used 15 vCPU-minutes.", "Of these, the runs added for a study of the band edges with spin–orbit coupling (methods run: r²SCAN, r²SCAN+SOC) used 8.8 vCPU-minutes.", "A calculation may also rest on runs that weren't added for it."]}}